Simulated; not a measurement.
{"formula": "Sc4CO2N", "space_group": "I4/mmm", "property": "orbital make-up of the electronic states", "method": {"name": "r²SCAN, with Löwdin's projections of the states", "program": "our DFT code", "known_error": "In our tests on 61 crystals, our DFT code and VASP agreed within 0.05 eV on a centre and 1 point on a share nine times in ten, but another choice of orbitals often changes a share by 10 to 60% of itself, and typically moves a centre by 0.1 eV, or by 0.3 for an early metal's d and 0.7 for a metal's p."}, "notes": ["Our DFT code projects the states on free atoms' orbitals, made orthogonal by Löwdin's method, and our own script averages over energy, so counts and shares are approximate.", "A shell's centre is the mean energy of the middle 80% of its filled states, over all its element's atoms, and its marks are the means around their 10% and 90% points. Its count includes its share of the bonds, so a formally empty shell has one too.", "What a shell has below the lowest energy that is counted, as in the 2s bands of N, O and F, is left out, so its count can be short.", "Energies are from the Fermi level, and states are counted down to −12 eV. A shell may have gaps between its marks, so its centre is a mean and needn't be a level. Weight in a distant band can pull a mark far out, and the centre too.", "Densities of states are of both spins, and are converged to about 5%, except beside narrow peaks and in dips. Those at the Fermi level are averaged over about 0.1 eV, so beside a steep edge they take in its tail.", "The rest of the states lies in shells that aren't named, such as most elements' outer s, or in no orbital, as between the atoms. Most metals' empty p shells aren't projected on, so their neighbours' counts and shares take in part of that weight.", "The d shell of Sc is wide enough to take in part of the neighbours' states, so its weight in the filled states and at the Fermi level can be too high."], "values": {"filled_shells": {"Sc 3d": {"electrons_per_atom": 1.6, "centre_eV": -4.0, "lower_mark_eV": -7.8, "upper_mark_eV": -0.8}, "C 2p": {"electrons_per_atom": 3.5, "centre_eV": -2.63, "lower_mark_eV": -4.1, "upper_mark_eV": -1.7}, "O 2p": {"electrons_per_atom": 5.0, "centre_eV": -6.6, "lower_mark_eV": -7.3, "upper_mark_eV": -5.6}, "N 2p": {"electrons_per_atom": 4.3, "centre_eV": -4.05, "lower_mark_eV": -4.9, "upper_mark_eV": -2.7}}, "states_at_the_fermi_level_per_eV_per_atom": 0.18, "mean_states_per_eV_per_atom_in_ranges_from_the_fermi_level": {"−1.5 to 0 eV": 0.11, "−0.3 to 0 eV": 0.16, "0 to 0.3 eV": 0.21, "0 to 1.5 eV": 0.31}, "shares_at_the_fermi_level_percent": {"Sc 3d": 84, "C 2p": 6, "O 2p": 4, "N 2p": 4, "the rest": 2}, "states_at_the_fermi_level_per_eV_per_atom_of_its_element": {"Sc 3d": 0.3, "C 2p": 0.09, "O 2p": 0.028, "N 2p": 0.051}}, "structure": {"cell": {"a": 4.522, "c": 8.97}, "sites": [["Sc", "4c", 0, 0.5, 0], ["Sc", "4e", 0, 0, 0.25], ["C", "2a", 0, 0, 0], ["O", "4d", 0, 0.5, 0.25], ["N", "2b", 0, 0, 0.5]], "relaxed_in": "r²SCAN", "starting_structure": "a calculated one from the Alexandria database"}, "ground_state": {"method": "r²SCAN", "program": "our DFT code", "energy_above_hull_meV_per_atom": 25, "magnetic_order": "none"}, "notes_on_the_results": {"notes": ["Within 1.5 eV of the Fermi level the density of states, per eV and atom and averaged over about 0.1 eV, is highest (0.49) at the upper end of that range. Within 1.5 eV of the Fermi level it is lowest (0.046) at −1.10 eV."]}, "run_times": {"this_property": ["Our DFT code, r²SCAN single point with density of states (8 atoms, 9×9×9 k-mesh, 16×16×16 k-mesh for the density of states): 11 s on 16 vCPUs (AMD EPYC)."]}}